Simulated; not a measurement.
{"property": "formation energy and charge levels of a defect in a 2D semiconductor or insulator", "host": "monolayer PtSe₂ (1T)", "formula": "PtSe2", "defect": "a vacancy on a site of Se beside a vacancy on a site of Se in the same plane of atoms", "symbol": "v_Se–v_Se", "series": ["Atoms on a site of Se, beside a vacancy on a site of Se in the same plane of atoms, in monolayer PtSe₂, with what is put in changing", "Monolayers with a vacancy on the site of an anion beside a vacancy on the site of an anion in the same plane of atoms, with the host changing"], "method": "Plane-wave PAW DFT in our DFT code, on a free-standing monolayer that repeats only in its plane, with no symmetry and no vibrations. r²SCAN+rVV10 made 76 rough relaxations in a cell of 36 sites at one k-point, from different sites, remade bonds, random moves and net spins, and from the lowest neutral shapes among 120 relaxations in the learned potential PET-MAD and in another. r²SCAN+rVV10 relaxed the lowest few at each charge in the main cell of 75 sites at Γ, and HSE06, which has no dispersion here, relaxed the lowest few of those, and each charge's shape at the next. r²SCAN+rVV10 also tried HSE06's lowest. rev-vdW-DF2 relaxed only r²SCAN+rVV10's lowest, or failing that HSE06's. Each of these three functionals has its own lattice, which is held. Forces were brought under 0.025 eV/Å. The charges from −2 to +2 were tried. The screened hybrid is a single point on HSE06's structure. It is r²SCAN with a share of exact exchange that follows the sheet's calculated screening, from 6% at short range to 100% at long range. Spin–orbit coupling is only in the values that name it, which are single points with any moment along the normal. Each listed charge's lowest state in the main cell was tested by our DFT code's search for lower electronic states. A charged cell is corrected to a lone defect by our own form of the dielectric-slab correction (after Komsa and others, Phys. Rev. X 4, 031044), with r²SCAN+rVV10's static polarisabilities and the far atoms' potentials.", "lab_check_and_known_error": "This kind missed its lab check for levels, sites and ionisation energies, and passed it for the type of doping. The levels were measured by tunnelling in Mo and W dichalcogenides on substrates, while these sheets are free, and are themselves uncertain by 0.1 to 0.35 eV. With spin–orbit shifts added, HSE06's one-electron levels missed 21 measured depths by 0.30 eV on average (14% of the gap, against a mark of 10%), mostly by being shallower, and ordered 87% of clearly different pairs rightly. Its charge transition levels missed 12 by 0.29 eV (15%), the screened hybrid's by 0.27 (14%), and both ordered only 55% rightly. HSE06 had the measured type of doping in 24 of 26 cases, and the site, shape or spin in 10 of 14, some of them measured on thicker crystals, and two hosts' ionisation energies missed by 3% on average. Before doubtful measurements were set aside those were 25 of 29, 10 of 15 and, for three hosts, 6%. No formation energy was checked against a measurement. In r²SCAN+rVV10, and mostly in Mo and W dichalcogenides, a cell about twice as large moved formation energies and levels by 0.02 eV on average (under 1% of the mean energy or gap), though a shallow carrier's can move by 0.2. In that functional VASP repeated 49 formation energies to 0.02 eV on average (0.7% of their mean size), and 99 levels to under 0.01 eV (0.3% of the gap). In 59 cases from across this kind, a search with three times the starts found an HSE06 state that was over 0.1 eV lower (4% of a typical gap) at 10 of 195 charges, by up to 0.85 eV, though at none in a Mo or W dichalcogenide.", "definitions": "A defect counts as named while its guests stay near their sites and no other atom leaves its own by most of a bond. Other defects of the same atoms, such as swaps, weren't searched in full. Charge transition levels are thermodynamic, between the lowest shapes and spins found at each charge, and include the weakly screened energy of charging a sheet in vacuum. Of the band gaps, only the screened hybrid's and G₀W₀'s have that energy too, so a level just beyond another method's edge (a negative depth) can be inside a free sheet's gap. The screened hybrid's depths can be a few tenths of an eV too large, as its gap is mostly wider than G₀W₀'s and lacks spin–orbit coupling. A substrate or a dielectric would narrow the gap, and make donors and acceptors shallower. A carrier spreads over the cell if its mean weight on the outer half of the atoms is over 60% of that on all. A charge that is only such a carrier isn't counted, and a method that doesn't hold a charge has no value for its levels. A defect that is positive at mid-gap acts as a donor, and one that is negative as an acceptor, while a neutral one may still be a deep trap. There two charges are given where a level lies within 0.1 eV, and a neutral defect's spread carrier counts as given up. The screening length is 2π times the in-plane polarisability. One-electron levels are Kohn–Sham eigenvalues above that method's valence band, aligned by the far atoms with no charge correction. They're among the ten bands on either side of the last filled one, less those that spread over the cell. Without spin or spin–orbit coupling each holds two electrons. HSE06's solid reservoirs have r²SCAN+rVV10's cells, which are scaled to its own minimum unless they hold layers, chains or molecules. In a limit that is rich in one of the host's elements, the monolayer sets the other's, and no further compound is considered. A method in which the monolayer is unstable against its elements has no such limits. Heights count from the bent sheet, and nearest atoms are in Å from the defect's middle, with z along the normal. Moments are Hirshfeld's. A small v is a vacancy.", "notes": ["HSE06 suits metals poorly, so its formation energies that rest on metallic Pt are less sure, though the levels don't rest on that. In HSE06, r²SCAN+rVV10 and rev-vdW-DF2 that metal has a cohesion of about 4.9, 6.1 and 5.9 eV an atom.", "v_Se–v_Se(+2) fits the model of its charge poorly, so its correction is less sure.", "v_Se–v_Se(-2) has another spin within 0.05 eV in HSE06, so its spin is undecided.", "v_Se–v_Se(-2) has opposed moments in HSE06, which favours them, so it may be a broken-symmetry stand-in for the true spin state. Its largest moment is 0.3 μB there, and 0.3 in r²SCAN+rVV10."], "host_values": {"lattice_constants_Å": {"HSE06": [3.692], "r²SCAN+rVV10": [3.684], "rev-vdW-DF2": [3.719]}, "bonds_in_HSE06_Å": {"Pt–Se": [2.5]}, "band_gap_eV": {"HSE06": 1.98, "screened hybrid": 2.47, "r²SCAN+rVV10": 1.57, "rev-vdW-DF2": 1.3, "r²SCAN+rVV10 with spin–orbit coupling": 1.4, "G₀W₀ from r²SCAN, on HSE06's structure": 2.35}, "valence_band_from_the_vacuum_eV": {"HSE06": -6.13, "screened hybrid": -6.44, "r²SCAN+rVV10": -5.95, "rev-vdW-DF2": -5.86, "r²SCAN+rVV10 with spin–orbit coupling": -5.75}, "static_screening_length_in_r²SCAN+rVV10_Å": 45.9, "formation_energy_eV_per_formula_unit": {"HSE06": -1.55, "r²SCAN+rVV10": -1.06, "rev-vdW-DF2": -0.88}}, "formation_energy_when_neutral_eV": {"caution": "Some of these results are doubtful; see the notes after them.", "from solid Se (P3_121)": {"HSE06": 4.24, "r²SCAN+rVV10": 4.21, "rev-vdW-DF2": 3.73}, "Pt-rich": {"HSE06": 2.69, "r²SCAN+rVV10": 3.15, "rev-vdW-DF2": 2.85}, "Se-rich": {"HSE06": 4.24, "r²SCAN+rVV10": 4.21, "rev-vdW-DF2": 3.73}, "notes_on_the_results": {"caution": ["The defect overlaps its images, so this value depends on the cell's size. In r²SCAN+rVV10 it moves by +0.25 eV from Γ to the zone's boundary."]}}, "energy_to_part_it_into_its_two_neutral_defects_eV": {"HSE06": -0.06, "r²SCAN+rVV10": -0.08, "rev-vdW-DF2": -0.07}, "charge_with_the_Fermi_level_at_mid_gap": {"HSE06": "0", "screened hybrid": "0", "r²SCAN+rVV10": "0", "rev-vdW-DF2": "0"}, "charges_stable_within_the_gap": {"HSE06": [1, 0, -1], "screened hybrid": [1, 0, -1]}, "charge_transition_levels": [{"transition": "(+2/+1)", "from_the_vacuum_eV": {"HSE06": -6.44, "screened hybrid": -6.5, "r²SCAN+rVV10": -6.51, "rev-vdW-DF2": -6.49, "r²SCAN+rVV10 with spin–orbit coupling": -6.47}, "above_the_valence_band_eV": {"HSE06": -0.31, "screened hybrid": -0.05, "r²SCAN+rVV10": -0.56, "rev-vdW-DF2": -0.62, "r²SCAN+rVV10 with spin–orbit coupling": -0.72}, "below_the_conduction_band_eV": {"HSE06": 2.29, "screened hybrid": 2.53, "r²SCAN+rVV10": 2.13, "rev-vdW-DF2": 1.93, "r²SCAN+rVV10 with spin–orbit coupling": 2.12}}, {"transition": "(+1/0)", "from_the_vacuum_eV": {"HSE06": -5.63, "screened hybrid": -5.7, "r²SCAN+rVV10": -5.73, "rev-vdW-DF2": -5.75, "r²SCAN+rVV10 with spin–orbit coupling": -5.71}, "above_the_valence_band_eV": {"HSE06": 0.51, "screened hybrid": 0.75, "r²SCAN+rVV10": 0.22, "rev-vdW-DF2": 0.12, "r²SCAN+rVV10 with spin–orbit coupling": 0.04}, "below_the_conduction_band_eV": {"HSE06": 1.47, "screened hybrid": 1.73, "r²SCAN+rVV10": 1.35, "rev-vdW-DF2": 1.19, "r²SCAN+rVV10 with spin–orbit coupling": 1.35}}, {"transition": "(0/-1)", "from_the_vacuum_eV": {"HSE06": -4.66, "screened hybrid": -4.61, "r²SCAN+rVV10": -4.5, "rev-vdW-DF2": -4.52, "r²SCAN+rVV10 with spin–orbit coupling": -4.49}, "above_the_valence_band_eV": {"HSE06": 1.47, "screened hybrid": 1.83, "r²SCAN+rVV10": 1.45, "rev-vdW-DF2": 1.34, "r²SCAN+rVV10 with spin–orbit coupling": 1.26}, "below_the_conduction_band_eV": {"HSE06": 0.5, "screened hybrid": 0.65, "r²SCAN+rVV10": 0.12, "rev-vdW-DF2": -0.04, "r²SCAN+rVV10 with spin–orbit coupling": 0.14}}, {"transition": "(-1/-2)", "from_the_vacuum_eV": {"HSE06": -3.82, "screened hybrid": -3.84, "r²SCAN+rVV10": -3.8, "rev-vdW-DF2": -3.79, "r²SCAN+rVV10 with spin–orbit coupling": -3.77}, "above_the_valence_band_eV": {"HSE06": 2.32, "screened hybrid": 2.6, "r²SCAN+rVV10": 2.15, "rev-vdW-DF2": 2.08, "r²SCAN+rVV10 with spin–orbit coupling": 1.98}, "below_the_conduction_band_eV": {"HSE06": -0.34, "screened hybrid": -0.12, "r²SCAN+rVV10": -0.58, "rev-vdW-DF2": -0.77, "r²SCAN+rVV10 with spin–orbit coupling": -0.58}}], "agreement_of_the_methods": "HSE06, r²SCAN+rVV10 and rev-vdW-DF2 agree on the sign of the formation energy from the elements, and span 0.51 eV, or 12% of the largest. HSE06, screened hybrid, r²SCAN+rVV10 and rev-vdW-DF2 agree on its charge at mid-gap. From the vacuum, the 4 functionals' (+2/+1) levels span 0.07 eV, or 4% of HSE06's gap. From the vacuum, the 4 functionals' (+1/0) levels span 0.12 eV, or 6% of HSE06's gap. From the vacuum, the 4 functionals' (0/-1) levels span 0.16 eV, or 8% of HSE06's gap. From the vacuum, the 4 functionals' (-1/-2) levels span 0.05 eV, or 3% of HSE06's gap.", "states": [{"charge": 2, "method": "HSE06", "net_spin_μB": 0, "structure": "A site of Se is empty, and around it Pt–Pt is 3.64, 3.66 and 3.72 Å, against 3.69 Å in the perfect sheet. A site of Se is empty, and around it Pt–Pt is 3.64, 3.66 and 3.72 Å, against 3.69 Å in the perfect sheet. The two sites are 3.69 Å apart, in one plane of atoms.", "one_electron_levels_in_the_gap_eV": {"HSE06": ["0.19: filled, 68% on Se, 32% on Pt", "0.80: empty, 61% on Se, 39% on Pt", "1.39: empty, 53% on Se, 47% on Pt", "1.48: empty, 55% on Se, 45% on Pt", "1.70: empty, 57% on Se, 43% on Pt"], "r²SCAN+rVV10 with spin–orbit coupling": ["0.28 (×2): empty", "0.78 (×2): empty", "0.93 (×2): empty", "1.09 (×2): empty", "1.32 (×2): empty"]}, "charge_correction_eV": 2.82, "nearest_atoms": ["Pt 2.74 -0.55 -0.13", "Pt 0.89 2.65 -0.13", "Pt 0.95 -3.74 -0.06", "Pt -2.77 2.69 -0.07", "Pt -0.90 -0.52 -0.31", "Se -0.85 -2.71 -1.34", "Se -2.77 0.62 -1.34", "Se 2.78 -2.69 -1.38", "Se -0.94 3.75 -1.38", "Se 0.96 0.55 -1.46", "Se -2.62 -1.51 1.13", "Se 2.64 1.53 1.22", "Se 0.88 4.72 1.26", "Se 4.53 -1.60 1.26", "Se -0.88 -4.76 1.28", "Se -4.56 1.61 1.28", "Se -2.74 4.78 1.29", "Se 2.77 -4.76 1.29"], "next_states_found": [{"higher_by_eV": {"HSE06": 0.26}, "net_spin_μB": 2, "structure": "A site of Se is empty, and around it Pt–Pt is 3.62, 3.65 and 3.68 Å, against 3.69 Å in the perfect sheet. A site of Se is empty, and around it Pt–Pt is 3.63, 3.65 and 3.68 Å, against 3.69 Å in the perfect sheet. The two sites are 3.69 Å apart, in one plane of atoms."}]}, {"charge": 1, "method": "HSE06", "net_spin_μB": 1, "structure": "A site of Se is empty, and around it Pt–Pt is 3.61 (×2) and 3.71 Å, against 3.69 Å in the perfect sheet. A site of Se is empty, and around it Pt–Pt is 3.61 (×2) and 3.71 Å, against 3.69 Å in the perfect sheet. The two sites are 3.69 Å apart, in one plane of atoms.", "largest_moments_μB": ["Se 0.14", "Se 0.14", "Pt 0.13", "Pt 0.13", "Pt -0.09", "Se 0.08", "Se 0.08"], "one_electron_levels_in_the_gap_eV": {"HSE06": ["0.18: up, filled, 68% on Se, 32% on Pt", "0.50: up, filled, 62% on Se, 38% on Pt", "1.37: up, empty, 55% on Se, 45% on Pt", "1.42: up, empty, 53% on Se, 47% on Pt", "1.60: up, empty, 55% on Se, 45% on Pt", "0.25: down, filled, 66% on Se, 34% on Pt", "0.97: down, empty, 60% on Se, 40% on Pt", "1.52: down, empty, 54% on Se, 46% on Pt", "1.66: down, empty, 54% on Se, 46% on Pt", "1.88: down, empty, 58% on Se, 42% on Pt"], "r²SCAN+rVV10 with spin–orbit coupling": ["0.03: filled", "0.24: filled", "0.39: empty", "0.81: empty", "0.91: empty", "0.94: empty", "1.06: empty", "1.11: empty", "1.21: empty", "1.36 (×2): empty"]}, "charge_correction_eV": 0.71, "nearest_atoms": ["Pt 2.71 -0.57 -0.14", "Pt 0.86 2.64 -0.14", "Pt 0.96 -3.72 -0.08", "Pt -2.75 2.69 -0.08", "Pt -0.89 -0.52 -0.30", "Se -2.76 0.62 -1.35", "Se -0.84 -2.70 -1.35", "Se 2.77 -2.69 -1.39", "Se -0.95 3.75 -1.39", "Se 0.94 0.54 -1.48", "Se -2.62 -1.51 1.14", "Se 2.62 1.52 1.22", "Se 4.52 -1.60 1.25", "Se 0.87 4.71 1.25", "Se -4.55 1.61 1.28", "Se -0.88 -4.74 1.28", "Se -2.74 4.78 1.28", "Se 2.77 -4.76 1.28"]}, {"charge": 0, "method": "HSE06", "net_spin_μB": 0, "structure": "A site of Se is empty, and around it Pt–Pt is 3.56 (×2) and 3.68 Å, against 3.69 Å in the perfect sheet. A site of Se is empty, and around it Pt–Pt is 3.56 (×2) and 3.68 Å, against 3.69 Å in the perfect sheet. The two sites are 3.69 Å apart, in one plane of atoms.", "one_electron_levels_in_the_gap_eV": {"HSE06": ["0.28: filled, 65% on Se, 35% on Pt", "0.68: filled, 61% on Se, 39% on Pt", "1.57 (×2): empty, 54% on Se, 46% on Pt", "1.75: empty, 57% on Se, 43% on Pt"], "r²SCAN+rVV10 with spin–orbit coupling": ["0.07 (×2): filled", "0.36 (×2): filled", "0.96 (×2): empty", "1.10 (×2): empty", "1.21 (×2): empty", "1.39 (×2): empty"]}, "nearest_atoms": ["Pt 2.68 -0.59 -0.16", "Pt 0.83 2.62 -0.16", "Pt 0.96 -3.69 -0.10", "Pt -2.72 2.67 -0.10", "Pt -0.88 -0.50 -0.29", "Se -0.86 -2.68 -1.37", "Se -2.75 0.60 -1.37", "Se 2.77 -2.69 -1.41", "Se -0.95 3.75 -1.41", "Se 2.61 1.50 1.21", "Se 0.93 0.54 -1.51", "Se -2.62 -1.51 1.17", "Se 0.86 4.70 1.23", "Se 4.51 -1.61 1.23", "Se -0.87 -4.72 1.27", "Se -4.52 1.61 1.27", "Se -2.72 4.76 1.26", "Se 2.76 -4.74 1.26"], "next_states_found": [{"higher_by_eV": {"HSE06": 0.22}, "net_spin_μB": 2, "structure": "A site of Se is empty, and around it Pt–Pt is 3.67, 3.69 and 3.80 Å, against 3.69 Å in the perfect sheet. A site of Se is empty, and around it Pt–Pt is 3.60, 3.62 and 3.64 Å, against 3.69 Å in the perfect sheet. The two sites are 3.69 Å apart, in one plane of atoms."}]}, {"charge": -1, "method": "HSE06", "net_spin_μB": 1, "structure": "A site of Se is empty, and around it Pt–Pt is 3.66, 3.68 and 3.74 Å, against 3.69 Å in the perfect sheet. A site of Se is empty, and around it Pt–Pt is 3.66, 3.68 and 3.74 Å, against 3.69 Å in the perfect sheet. The two sites are 3.69 Å apart, in one plane of atoms.", "largest_moments_μB": ["Pt 0.34", "Pt 0.34", "Se 0.32", "Se 0.32", "Pt 0.27", "Pt -0.24", "Se -0.24"], "one_electron_levels_in_the_gap_eV": {"HSE06": ["0.19: up, filled, 68% on Se, 32% on Pt", "0.56: up, filled, 66% on Se, 34% on Pt", "0.83: up, filled, 55% on Se, 45% on Pt", "1.64: up, empty, 54% on Se, 46% on Pt", "0.38: down, filled, 64% on Se, 36% on Pt", "0.56: down, filled, 60% on Se, 40% on Pt", "1.68: down, empty, 54% on Se, 46% on Pt", "1.78: down, empty, 56% on Se, 44% on Pt"], "r²SCAN+rVV10 with spin–orbit coupling": ["0.14: filled", "0.18: filled", "0.36: filled", "0.54: filled", "0.82: filled", "1.04: empty", "1.07: empty", "1.24 (×2): empty", "1.33: empty"]}, "charge_correction_eV": 0.74, "nearest_atoms": ["Pt 2.72 -0.56 -0.14", "Pt 0.87 2.63 -0.14", "Pt -2.79 2.70 -0.04", "Pt 0.95 -3.77 -0.04", "Pt -0.96 -0.56 -0.27", "Se -0.84 -2.75 -1.32", "Se -2.80 0.65 -1.32", "Se 2.74 -2.70 -1.34", "Se -0.97 3.73 -1.34", "Se 0.89 0.51 -1.43", "Se -2.67 -1.54 1.18", "Se 2.68 1.55 1.17", "Se 4.54 -1.57 1.21", "Se 0.91 4.72 1.21", "Se -4.58 1.61 1.30", "Se -0.90 -4.77 1.30", "Se -2.74 4.79 1.30", "Se 2.78 -4.77 1.30"], "next_states_found": [{"higher_by_eV": {"HSE06": 0.16}, "net_spin_μB": 3, "structure": "A site of Se is empty, and around it Pt–Pt is 3.67, 3.70 and 3.74 Å, against 3.69 Å in the perfect sheet. A site of Se is empty, and around it Pt–Pt is 3.67, 3.70 and 3.74 Å, against 3.69 Å in the perfect sheet. The two sites are 3.69 Å apart, in one plane of atoms."}]}, {"charge": -2, "method": "HSE06", "net_spin_μB": 0, "structure": "A site of Se is empty, and around it Pt–Pt is 3.64, 3.67 and 3.74 Å, against 3.69 Å in the perfect sheet. A site of Se is empty, and around it Pt–Pt is 3.64, 3.67 and 3.74 Å, against 3.69 Å in the perfect sheet. The two sites are 3.69 Å apart, in one plane of atoms.", "largest_moments_μB": ["Pt 0.34", "Pt -0.34", "Se 0.32", "Se -0.32", "Pt -0.29", "Pt 0.29", "Se -0.28"], "one_electron_levels_in_the_gap_eV": {"HSE06": ["0.29: up, filled, 67% on Se, 33% on Pt", "0.80: up, filled, 58% on Se, 41% on Pt", "0.85: up, filled, 58% on Se, 42% on Pt", "1.83: up, empty, 55% on Se, 45% on Pt", "0.29: down, filled, 67% on Se, 33% on Pt", "0.80: down, filled, 58% on Se, 42% on Pt", "0.85: down, filled, 58% on Se, 42% on Pt", "1.83: down, empty, 55% on Se, 45% on Pt"], "r²SCAN+rVV10 with spin–orbit coupling": ["0.20: filled", "0.27: filled", "0.46: filled", "0.62: filled", "0.82: filled", "0.86: filled", "1.25 (×2): empty", "1.34: empty", "1.38: empty"]}, "charge_correction_eV": 2.95, "nearest_atoms": ["Pt 2.71 -0.55 -0.15", "Pt 0.88 2.62 -0.15", "Pt -2.79 2.70 -0.03", "Pt 0.94 -3.76 -0.03", "Pt -0.93 -0.54 -0.28", "Se -2.78 0.65 -1.31", "Se -0.83 -2.74 -1.31", "Se -0.97 3.72 -1.34", "Se 2.73 -2.70 -1.34", "Se 0.91 0.52 -1.45", "Se -2.65 -1.53 1.18", "Se 4.54 -1.57 1.21", "Se 0.91 4.72 1.21", "Se 2.69 1.56 1.15", "Se -4.58 1.62 1.29", "Se -0.89 -4.78 1.29", "Se -2.74 4.79 1.29", "Se 2.78 -4.77 1.29"], "next_states_found": [{"higher_by_eV": {"HSE06": 0.03}, "net_spin_μB": 2, "structure": "A site of Se is empty, and around it Pt–Pt is 3.68 (×2) and 3.78 Å, against 3.69 Å in the perfect sheet. A site of Se is empty, and around it Pt–Pt is 3.69 (×2) and 3.76 Å, against 3.69 Å in the perfect sheet. The two sites are 3.69 Å apart, in one plane of atoms."}, {"higher_by_eV": {"HSE06": 0.25}, "net_spin_μB": 4, "structure": "A site of Se is empty, and around it Pt–Pt is 3.70, 3.72 and 3.80 Å, against 3.69 Å in the perfect sheet. A site of Se is empty, and around it Pt–Pt is 3.71 (×2) and 3.79 Å, against 3.69 Å in the perfect sheet. The two sites are 3.69 Å apart, in one plane of atoms."}]}], "run_times": ["r²SCAN+rVV10 single point in our DFT code (36 atoms): 16 s on 4 vCPUs (AMD EPYC).", "r²SCAN+rVV10 rough relaxations of the search, up to eight in turn, in our DFT code, 20 runs (34 atoms): 35 to 819 s each on 4 vCPUs (AMD EPYC, Intel Xeon).", "relaxations with a learned potential, and not DFT (34 atoms): 6 s on one shared H100.", "relaxations with the learned potential PET-MAD, and not DFT (34 atoms): 46 s on 16 vCPUs (Intel Xeon).", "r²SCAN+rVV10 single point in our DFT code, 7 runs (73 to 75 atoms): 33 to 389 s each on 16 vCPUs (AMD EPYC, Intel Xeon).", "r²SCAN+rVV10 relaxation in our DFT code, 11 runs (73 atoms): 55 to 198 s each on 16 vCPUs (AMD EPYC, Intel Xeon).", "HSE06 single point in our DFT code (75 atoms): 15 s on one H200.", "HSE06 relaxation in our DFT code, 7 runs (73 atoms): 13 to 38 s each on one H200.", "HSE06 relaxation in our DFT code, 8 runs (73 atoms): 125 to 608 s each on 16 vCPUs (AMD EPYC).", "HSE06 search for a lower electronic state in our DFT code, 5 runs (73 atoms): 25 to 52 s each on one H200.", "r²SCAN+rVV10 search for a lower electronic state in our DFT code, 6 runs (73 atoms): 256 to 1,598 s each on 16 vCPUs (AMD EPYC, Intel Xeon).", "screened hybrid single point in our DFT code (75 atoms): 23 s on one H200.", "screened hybrid single point with a search for a lower electronic state in our DFT code, 5 runs (73 atoms): 36 to 117 s each on one H200.", "rev-vdW-DF2 single point in our DFT code (75 atoms): 21 s on 16 vCPUs (AMD EPYC).", "rev-vdW-DF2 relaxation with a search for a lower electronic state in our DFT code, 5 runs (73 atoms): 41 to 261 s each on 16 vCPUs (AMD EPYC, Intel Xeon).", "r²SCAN+rVV10 spin–orbit single point in our DFT code (75 atoms): 12 s on one H100.", "r²SCAN+rVV10 spin–orbit single point with a search for a lower electronic state in our DFT code, 4 runs (73 atoms): 22 to 33 s each on one H200.", "r²SCAN+rVV10 spin–orbit single point with a search for a lower electronic state in our DFT code (73 atoms): 36 s on one H100."]}